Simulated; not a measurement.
{"formula": "K3LiNp2O6", "space_group": "C2/m", "property": "refractive index and optical absorption", "method": {"name": "r²SCAN by independent particles, moved to HSE06's gap, without excitons, local fields, phonons or spin–orbit coupling", "program": "dft", "known_error": "We have no test on magnets, and in our tests on 54 other crystals with direct gaps over 1.2 eV, it missed the refractive index measured below the gap by 3% on average."}, "notes": ["Spin–orbit coupling, which is left out, splits a partly filled f shell, and may change the gap and this spectrum markedly.", "The onsets share the error of HSE06's gap. We have no test on such magnets, and in our tests on four magnetic dioxides of actinides HSE06 missed the measured gap by 0.3 eV on average.", "The remaining notes are on the crystal's structure and ground state.", "A partly filled 5f shell has several states in r²SCAN, and a calculation can end in one that is up to 0.1 eV per atom above the lowest, with another gap and another ranking of the magnetic orders.", "The ground state's moments on neptunium are the spins alone, without the orbital moments that spin–orbit coupling brings. The real moments on neptunium, and their order, may be quite different, or they may vanish.", "r²SCAN puts the filled 5f levels of neptunium too high and the empty ones too low, so the real gap may be much wider than r²SCAN's, as it was by 1.5 to 2 eV in our tests of three dioxides.", "With spin–orbit coupling a gap in r²SCAN is usually too narrow, so it needn't be nearer the real one than the gap without.", "r²SCAN can choose the wrong magnetic order, or give one to a crystal that really has none."], "caution": "Some of these results are doubtful; see the notes after them.", "structure": {"cell": {"a": 6.008, "b": 10.462, "c": 6.465, "beta": 107.56}, "sites": [["K", "2a", 0, 0, 0], ["K", "4g", 0, 0.3458, 0], ["Li", "2d", 0, 0.5, 0.5], ["Np", "4h", 0, 0.167, 0.5], ["O", "4i", 0.2072, 0, 0.6863], ["O", "8j", 0.2444, 0.3191, 0.6939]], "relaxed_in": "r²SCAN", "starting_structure": "a calculated one from the Alexandria database"}, "values": {"refractive_index_at_long_wavelengths": 1.84, "electronic_permittivity": 3.39, "refractive_index_at_589_nm": 1.88, "refractive_index_at_589_nm_by_polarisation": {"perpendicular to the ab plane": 1.79, "at 23° from b": 1.92, "at 23° from a": 1.94}, "birefringence_at_long_wavelengths": 0.119, "birefringence_at_589_nm": 0.149, "abbe_number": 24, "onset_of_direct_absorption_at_1_per_μm_eV": 3.35, "onset_above_band_gap_eV": 0.02, "onset_of_direct_absorption_at_10_per_μm_eV": 3.42, "direct_absorption_at_589_nm_per_μm": 0, "efficiency_of_an_ideal_solar_cell_0.5_μm_thick_by_direct_absorption_percent": 2.0}, "ground_state": {"method": "r²SCAN", "program": "dft", "energy_above_hull_meV_per_atom": 40, "magnetic_order": "antiferromagnetic"}, "notes_on_the_results": {"notes": ["Every transition is moved up by 1.99 eV, which makes the least direct gap 3.33 eV, as in HSE06. That is also its band gap.", "The transition across r²SCAN's least direct gap is forbidden or nearly so: its Kane energy 2|p|²/m is under 0.01 eV. No transition at that point up to 3.0 eV higher has a mean Kane energy of 1 eV. But absorption is strong just above that gap, so the transition across the least direct gap doesn't describe the edge.", "Some polarisation reaches 1 per μm at 3.33 eV, and at 3.51 eV all of them do, a spread of 0.18 eV. The first polarisation lies at 25° from b and the last perpendicular to the ab plane, 76° apart.", "Up to 10 eV, the mean ε₂, smoothed by 0.1 eV, has peaks of 0.90 at 3.5 eV and 3.8 at 9.0 eV.", "The shift exceeds the gap that it corrects, so the strength of the absorption near the edge is uncertain. Where that absorption is strong, the index is uncertain too, even at long wavelengths. In a magnet one shift for all transitions is crude, and those within an ion's own shell, which colour many such crystals, are missing. Its magnetic order, with its orbitals, has less symmetry than the given structure, and so adds to any difference between polarisations. Domains, or warmth, would average that part out. With Np, spin–orbit coupling could lower the edge by anything from almost nothing to about 1.2 eV, and no value from this spectrum is corrected for that. If p, d or f levels of Np form a band edge, spin–orbit coupling mixes them, which can brighten a weak or forbidden transition, though not one that parity forbids, and can shrink the spread between polarisations. r²SCAN misplaces the f levels of Np, so the transitions from or to them are unreliable.", "The remaining notes are on the crystal's structure and ground state.", "The ground state's band edges weren't searched for again with spin–orbit coupling, so its gap with that may be too wide."]}, "run_times": {"this_property": ["HSE06 single point with band energies, 2 runs (48 atoms, 12 k-points, bands at 4 k-points, spin-polarised): 69 min to 2.1 h each on 32 vCPUs (Intel Xeon).", "PBEsol+U single point, 2 runs (48 atoms, 4 k-points, spin-polarised): 74 s to 14 min each on 4 vCPUs (Intel Xeon).", "PBEsol+U search for the lowest filling of the orbitals (48 atoms, 4 k-points, spin-polarised, light settings): 7.5 min on 16 vCPUs (Intel Xeon).", "r²SCAN single point with independent-particle optics, with its SCF unconverged, 2 runs (48 atoms, 60 k-points, spin-polarised): 12 min (1 k-point for the optics, 159 empty bands) and 16 min (254 empty bands) on 16 vCPUs (Intel Xeon).", "r²SCAN single point with independent-particle optics, 2 runs (48 atoms, 60 k-points, spin-polarised): 24 min (1 k-point for the optics, 159 empty bands) and 85 min (254 empty bands, k·p interpolation between the k-points) on 32 vCPUs (Intel Xeon).", "Together these used 171 vCPU-hours."]}}